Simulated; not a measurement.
{"formula": "MgRhSn2", "space_group": "Cmcm", "property": "electric field gradients and quadrupole couplings", "method": {"name": "r²SCAN", "program": "dft", "known_error": "In our tests on 74 crystals, 83 quadrupole couplings of various elements lay typically 10% from the measured ones, and within 25% four times in five, though small ones can be far off."}, "notes": ["The gradients are for atoms at rest. Vzz is the tensor's principal value of largest size. A coupling is the size of eQVzz/h, for the isotope's tabulated quadrupole moment Q (Stone, IAEA, INDC(NDS)-0833, 2021).", "Spin–orbit coupling is left out, which can move the gradients at and beside Sn. In our tests it moved some heavy elements' by next to nothing, and Bi's in Bi₂Se₃ by over half."], "caution": "Some of these results are doubtful; see the notes after them.", "structure": {"cell": {"a": 4.045, "b": 9.867, "c": 8.151}, "sites": [["Mg", "4c", 0, 0.067, 0.25], ["Rh", "4c", 0, 0.7828, 0.25], ["Sn", "8f", 0, 0.3571, 0.0462]], "relaxed_in": "r²SCAN", "starting_structure": "a calculated one from the Alexandria database"}, "values": {"sites": {"Mg": {"Vzz_1e21_V_per_m2": -2.13, "asymmetry": 0.92, "Vzz_axis": "along b (towards a neighbouring Rh)", "isotope": "25Mg", "quadrupole_coupling_size_MHz": 10.2, "highest_NQR_line_MHz": 2.74}, "Rh": {"Vzz_1e21_V_per_m2": -1.36, "asymmetry": 0.56}, "Sn": {"Vzz_1e21_V_per_m2": 11.9, "asymmetry": 0.18}}}, "ground_state": {"method": "r²SCAN", "program": "dft", "energy_above_hull_meV_per_atom": 0, "magnetic_order": "none"}, "notes_on_the_results": {"notes": ["At Rh and Sn, a coarser mesh of k-points may change the gradient by up to a quarter, or by 0.04 × 10²¹ V/m² where it is small.", "Where the asymmetry is near 1, Vzz's sign and axis say little."]}, "run_times": {"this_property": ["r²SCAN single point with electric field gradients, 2 runs (8 atoms): 14 s (1,152 k-points) and 16 s (2,520 k-points) on 16 vCPUs (AMD EPYC)."]}}